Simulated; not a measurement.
{"formula": "Ba5Al5Si", "space_group": "P-6m2", "property": "surface energy and work function", "of": {"face": "(0 0 0 1)", "terminations": ["BaSi, with Ba at 2.20 Å beneath it as cut", "Ba, with BaAl at 1.38 Å beneath it as cut"]}, "method": {"name": "r²SCAN on a slab", "program": "dft", "known_error": "In our r²SCAN tests, work functions were 0.2 eV too low on average and up to 0.7 (37 faces of 16 crystals), and five elements' mean surface energies within 21% of measurement; compounds' are untested."}, "notes": ["The surface stress is rough: in our test on one face of a metal, it went from 0.8 to 1.9 N/m with the mesh and the thickness.", "The cut breaks 12.9 Ba–Ba (4.09 to 4.39 Å), 12.9 Ba–Si (3.56 to 4.09 Å) and 3.2 Ba–Al (3.59 Å) bonds per nm², for the two new faces together.", "The slab's two sides differ, so its energy and stress are their means, and any pair of numbers is in the order of the terminations.", "The slab is bare and stoichiometric. A learned potential (PET-OMat) chose its cut and starting positions, from which r²SCAN relaxed it, with its middle held. A reconstruction may have been missed, and no other thickness was tried."], "structure": {"cell": {"a": 5.987, "c": 11.119}, "sites": [["Ba", "1a", 0, 0, 0], ["Ba", "2h", "1/3", "2/3", 0.3205], ["Ba", "2i", "2/3", "1/3", 0.1975], ["Al", "2g", 0, 0, 0.3231], ["Al", "3k", 0.8226, 0.1774, 0.5], ["Si", "1c", "1/3", "2/3", 0]], "relaxed_in": "r²SCAN", "starting_structure": "a calculated one from the Open Quantum Materials Database", "slab": {"atoms": 11, "thickness_A": 11.1, "surface_cell": {"a": 5.99, "b": 5.99, "gamma": 120.0}}}, "values": {"mean_surface_energy_J_per_m2": 0.48, "work_function_eV": [2.67, 2.17], "mean_tensile_surface_stress_averaged_over_directions_N_per_m": 0.4, "outer_atoms_move_out_from_slab_middle_A": [{"Ba": 0.19, "Si": -0.48}, {"Ba": -0.25}]}, "ground_state": {"method": "r²SCAN", "program": "dft", "energy_above_hull_meV_per_atom": 14, "magnetic_order": "none"}, "notes_on_the_results": {"notes": ["Another cut of this face gives 0.5 J/m², as the mean of its two sides."]}, "run_times": {"this_property": ["The learned potential PET-OMat, first guess at the structure, which DFT may not use (11 atoms): 7 s on 4 vCPUs (Intel Xeon).", "The learned potential PET-OMat, screening and relaxations of candidate slabs, 3 runs (at most 112 atoms): from 70 s (1 face) to 4.1 min (12 faces) on 16 vCPUs, summing to 6.5 min.", "r²SCAN relaxation in a fixed cell, 6 runs (cell with vacuum): from 12 s (11 atoms, 49 k-points, 5 steps) to 2.5 min (33 atoms, 21 k-points, 6 steps) on 16 vCPUs, summing to 7.3 min.", "r²SCAN single point, 2 runs (11 atoms): 28 s (600 k-points) and 54 s (100 k-points, cell with vacuum) on 4 vCPUs (Intel Xeon).", "r²SCAN single point, 8 runs: from 20 s (11 atoms, 650 k-points) to 80 s (33 atoms, 50 k-points, cell with vacuum) on 16 vCPUs, summing to 5.6 min.", "Together these used 5.3 vCPU-hours.", "These runs were for 6 cuts of its faces together."]}}